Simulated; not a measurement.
{"formula": "Sr2Sb2O2Se3", "space_group": "C2/m", "property": "Mössbauer parameters", "of": {"nucleus": "121Sb"}, "method": {"name": "r²SCAN", "program": "dft", "known_error": "In our tests its isomer shifts missed 16 measured ones by 0.5 mm/s on average, and its quadrupole couplings missed 83 measured ones of various elements, three of them Sb's, by 10% in the median."}, "notes": ["The parameters are for atoms at rest. Velocities are for the γ ray of 37.13 keV. The coupling is eQVzz, for the ground level's tabulated quadrupole moment Q of −543 mb (Stone, IAEA, INDC(NDS)-0833, 2021).", "The isomer shift is against InSb, from the density at the nucleus by a straight line that is fitted to the measured shifts of 16 sites. In our tests that line put InSb itself at +0.47 mm/s, and not at zero. How well it ranks similar crystals hasn't been tested.", "Spin–orbit coupling is left out, which can move the gradients at and beside Sb. In our tests it moved some heavy elements' by next to nothing, and Bi's in Bi₂Se₃ by over half.", "The remaining notes are on the crystal's structure and ground state.", "A measured crystal that otherwise matches it is reported with a distortion to a lower symmetry, which the calculated one lacks."], "caution": "The crystal's structure or ground state is in some doubt; see the notes after the results.", "structure": {"cell": {"a": 13.394, "b": 4.036, "c": 9.561, "beta": 123.43}, "sites": [["Sr", "4i", 0.1021, 0, 0.3938], ["Sb", "4i", 0.3082, 0, 0.8553], ["O", "4i", 0.3137, 0, 0.6547], ["Se", "2a", 0, 0, 0], ["Se", "4i", 0.3686, 0, 0.2966]], "relaxed_in": "r²SCAN", "starting_structure": "a calculated one from the Alexandria database"}, "values": {"sites": {"Sb": {"isomer_shift_mm_per_s": -5.38, "quadrupole_coupling_mm_per_s": 9.77, "Vzz_1e21_V_per_m2": -22.3, "asymmetry": 0.07, "Vzz_axis": "towards a neighbouring O"}}}, "ground_state": {"method": "r²SCAN", "program": "dft", "energy_above_hull_meV_per_atom": 0, "magnetic_order": "none"}, "notes_on_the_results": {"notes": ["By Löwdin's projections, Sb's valence shell holds 1.79 s and 2.25 p electrons, of which the p orbital along the axis of Vzz holds 0.74 electrons, and the two across it 0.76 each on average. These counts move charge from anions to cations, so they compare only between sites with like neighbours, and to about 0.03 electron. In our tests an imbalance of under 0.2 electron followed the gradient poorly. In a few test crystals an s electron was worth about −19 mm/s of shift, and a p electron +1.", "The remaining notes are on the crystal's structure and ground state.", "Without spin–orbit coupling, a narrow gap in r²SCAN of a compound of Sb, Te, Hg or Tl can be too wide as well as too narrow."]}, "run_times": {"this_property": ["r²SCAN single point with electric field gradients (9 atoms, 200 k-points): 9 s on 4 vCPUs (AMD EPYC).", "r²SCAN single point (9 atoms, 200 k-points): 13 s on 4 vCPUs (AMD EPYC).", "Together these used 88 vCPU-seconds."]}}